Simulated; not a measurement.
{"fragment": "HCHO", "formula": "CH2O", "face": "Rh(100)", "about": "Part of a network of reactions for the thermal atomic layer deposition of Rh on itself. The slab was cut from the crystal at rev-vdW-DF2's lattice (a = 3.811 Å), and is 7.6 Å thick, with its lowest 60% of atoms held. In rev-vdW-DF2 its surface energy is 14% above that of the lowest face that was tried, (111). In rev-vdW-DF2's tests of this slab with Cl, CO and an adatom, a finer k-mesh than the energies' moved an energy of adsorption by up to 0.01 eV (0.6%), a wider cell (where the site was the same) by 0.007 eV (0.4%), and more held layers by 0.02 eV (1.1%), where the percentages are of those energies' mean size.", "method": "Plane-wave PAW DFT. rev-vdW-DF2 made the structures and vibrations, from starts that learned potentials proposed, and r²SCAN+rVV10, optB88-vdW and RPBE are single points on those structures. optB88-vdW is close kin to rev-vdW-DF2, so their agreement shows little, and RPBE has no dispersion, so it binds large fragments too weakly. A star marks what is adsorbed. Each fragment is alone in its cell on a clean face, where a film that grows is crowded and rough. Energies are electronic, with no zero-point energy unless they say so. The slab is Rh80, with its lowest 48 atoms held, in a cell of 1.16 nm² by 22.5 Å, with a dipole correction. Its k-mesh is 2×2 shifted for structures and 3×3 for energies, which are extrapolated from a Gaussian smearing of 0.2 eV. Each energy had a search for lower electronic states. rev-vdW-DF2's also tested for a magnet, and the other methods have spin only where it found one. Free molecules and solids were relaxed in rev-vdW-DF2 too, in cells and meshes of their own, and each method has one cutoff for them and the slab. Atoms count as bonded within 1.22 times the sum of their covalent radii plus 0.1 Å, and hollows of different stacking aren't told apart. Wavenumbers are with the slab held still, so by the reduced mass the stretch of a bond to one of its atoms is too low, by up to about half where that atom is much the lighter.", "search": "The learned potential PET-MAD relaxed 40 starts, which were made by docking it at random sites. It then tried 16 changes to the lowest. Another learned potential relaxed 96 more starts. DFT relaxed 4 of the proposed structures.", "known_errors": ["Against 9 binding energies of H, O and small molecules on Ru, Rh and Ir, derived from measurements, the mean absolute error was 0.33 eV (29% of the mean size) in rev-vdW-DF2, 0.49 (43%) in r²SCAN+rVV10, 0.33 (29%) in optB88-vdW and 0.29 (25%) in RPBE. In rev-vdW-DF2, all of them were too strong. RPBE's error is mostly that of NH₃ and two alkanes, which it binds too weakly or not at all. In rev-vdW-DF2, 7 differences between them of over 0.2 eV (0.61 on average) were 25% off, and 100% had the right sign. So rev-vdW-DF2 missed our pass mark (0.2 eV and 25%, with differences under 50% off and 85% right in sign). Trends between faces are barely tested. No measured case had a halogen, a precursor or a large ligand, or was on Mo or a compound.", "A random 75 early fragments were searched again, about three times as hard and from another seed. In rev-vdW-DF2 that found a state over 0.1 eV lower (3% of a mean formation energy) in 6 of them, by at most 0.8 eV. The larger ones among them had had about 50 to 65 starts on PET-MAD, where later ones have 112."], "first_starts_that_became_something_else_on_PET-MAD": {"HCO* + H*": 2}, "adsorption_energy_eV": {"reaction": "HCHO(g) → HCHO*", "rev-vdW-DF2": -1.52, "r²SCAN+rVV10": -1.85, "optB88-vdW": -1.44, "RPBE": -0.63, "range": "1.22 eV, 90% of their mean size (0.41 eV without RPBE)", "signs": "agree"}, "formation_energy_eV": {"reaction": "CH4(g) + H2O(g) → HCHO* + 2 H2(g)", "rev-vdW-DF2": 0.82, "r²SCAN+rVV10": 0.76, "optB88-vdW": 0.83, "RPBE": 1.73, "range": "0.97 eV, 94% of their mean size (0.07 eV without RPBE)", "signs": "agree"}, "desorption": {"about": "Whole, by detailed balance with an ideal gas, assuming that every collision sticks with no barrier, on 15 sites a nm². It may react sooner. The adsorbate's atoms vibrate harmonically on a rigid slab, with imaginary modes and those under 50 cm⁻¹ raised to that, which understates the entropy of what is loosely bound.", "°C": [200, 300, 400], "rev-vdW-DF2_zero_point_change_on_adsorbing_eV": 0.02, "free_energy_of_adsorption_at_10_Pa_eV": {"rev-vdW-DF2": [-0.25, 0.01, 0.27], "r²SCAN+rVV10": [-0.59, -0.32, -0.06], "optB88-vdW": [-0.17, 0.09, 0.35], "RPBE": [0.63, 0.89, 1.15]}, "log10_rate_constant_per_s": {"rev-vdW-DF2": [1.5, 4.2, 6.1], "r²SCAN+rVV10": [-2.1, 1.3, 3.6], "optB88-vdW": [2.3, 4.9, 6.7], "RPBE": [10.9, 12.0, 12.7], "range": [13.0, 10.7, 9.1], "range_without_RPBE": [4.4, 3.6, 3.1]}}, "in_rev-vdW-DF2": {"bonded": "C to 2 Rh; H to 1 Rh; O to 2 Rh", "bonds_to_the_slab_Å": {"C1–Rh(s)": [2.1, 2.28], "H2–Rh(s)": [1.86], "O4–Rh(s)": [2.11, 2.12]}, "own_bonds_Å": {"C1–H2": 1.18, "C1–H3": 1.11, "C1–O4": 1.38}, "bader_charge_e": -0.52, "bader_charges_e": {"C1": 0.33, "H2": 0.01, "H3": 0.08, "O4": -0.94}, "work_function_eV": {"clean": 5.37, "with_it": 5.17}, "d_band_centre_of_the_bonded_atoms_when_clean_eV": -1.69, "largest_move_of_a_slab_atom_Å": 0.1, "wavenumbers_cm-1": "211 256 339 352 448 499 933 1008 1146 1394 2106 2869", "poses_and_their_eV_above_it_on_the_structures_mesh": [["C to 2 Rh; H to 1 Rh; O to 2 Rh", 0.0], ["C to 1 Rh; O to 1 Rh", 0.34], ["C to 2 Rh; H to 1 Rh; O to 2 Rh", 0.37]], "structure_Å": "C1 0.00 0.00 1.59; H2 -0.46 1.06 1.85; H3 -0.34 -0.62 2.45; O4 1.38 0.09 1.55; Rh(s) -0.83 1.49 0.07; Rh(s) -0.76 -1.22 0.07; Rh(s) 1.94 1.48 0.06; Rh(s) 1.94 -1.30 0.06"}, "run_times": ["a search for a fragment's poses with the learned potential PET-MAD (84 atoms): 175 s on 16 vCPUs (AMD EPYC).", "relaxations with a learned potential, and not DFT (84 atoms): 14 s on one shared H100.", "rev-vdW-DF2 relaxation of a slab, 5 runs (80 to 84 atoms): 67 to 217 s each on 16 vCPUs (AMD EPYC, Intel Xeon).", "rev-vdW-DF2 single point on a slab, with a search for lower electronic states, 3 runs (80 to 84 atoms): 26 to 531 s each on 16 vCPUs (AMD EPYC).", "r²SCAN+rVV10 single point on a slab, with a search for lower electronic states, 2 runs (80 to 84 atoms): 309 to 346 s each on 16 vCPUs (Intel Xeon).", "optB88-vdW single point on a slab, with a search for lower electronic states, 2 runs (80 to 84 atoms): 71 to 98 s each on 16 vCPUs (AMD EPYC, Intel Xeon).", "RPBE single point on a slab, with a search for lower electronic states, 2 runs (80 to 84 atoms): 41 to 62 s each on 16 vCPUs (Intel Xeon).", "rev-vdW-DF2 force constants of an adsorbate by finite differences in the DFT code (84 atoms): 957 s on 16 vCPUs (Intel Xeon)."]}